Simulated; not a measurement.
{"property": "binding energies and charge levels of a defect pair", "host": "rock-salt MgO", "formula": "MgO", "space_group": "Fm-3m", "defect": "N on a site of O next to Na on a site of Mg", "symbol": "N_O–Na_Mg", "method": "The defects' values and the gaps are calculated by DFT, and not measured. The main ones are the hybrid HSE06's, with PBE0's and r²SCAN's beside them where those were obtained. The program is the DFT code (and for some runs version 0.2.0), a plane-wave PAW code, at 420 eV, with one mean-value k-point in each supercell. In every functional the cell is held at r²SCAN's lattice, and the host's sites and the distances between them are r²SCAN's. At each charge r²SCAN relaxed many starts in the small cell (sites, bonds made or broken, spins and random moves), and the best of those in the main cell. HSE06 then relaxed the best few at the charges that might be stable, with further starts where a carrier might settle on one atom. PBE0, whose gap is wider, relaxed HSE06's lowest states again. Charged cells have Kumagai and Oba's correction (Phys. Rev. B 89, 195205), by our own code, with the static permittivity. Band edges are the perfect crystal's in the same functional, a hybrid's from a coarse mesh plus r²SCAN's change to a fine one, and they aren't shifted to the measured gap. As a check of the size, r²SCAN's lowest structures were relaxed again in the large cell. There is no spin–orbit coupling, dispersion term or vibrational energy. Each run's spin is collinear and fixed. Open shells with no net spin were tried only on dangling bonds in a covalent crystal, or where some moments had turned over by themselves. Holes on separate anions were mostly tried only with parallel spins, so their net spin is undecided.", "known_error": "Against 60 measured levels of pairs, most of them in Si and none a deep one in an oxide, this method's HSE06 missed by 0.09 eV on average and by at most 0.42, so close levels or spins may be in the wrong order, and 14 of the 60 came out metastable or at or beyond a band's edge. Against 18 measured binding energies HSE06 missed by 0.21 eV on average and by at most 0.74, nearly always binding too strongly. Other functionals' values weren't checked against measurements. Levels in wide-gap oxides and nitrides are probably less sure, since they move with the share of exact exchange. The large cell moved about 95% of r²SCAN's levels and bindings by 0.09 eV or less, though it tends to move a layered host's further. Searching 61 defects again, with three times the random moves, found a lower state in HSE06 for 5 of them, by 0.2 to 0.5 eV, and at 7 of 183 stable charges.", "definitions": "The two parts are nearest neighbours of their kinds of site, and an interstitial lies beside its partner or on an atom beside it. A binding energy is the separate parts' energy less the pair's, so it's positive where they attract. At a fixed charge the parts share it in the cheapest way that their counted states allow, which may leave a hole (h⁺) or an electron (e⁻) to the crystal. At a given Fermi level each has its own stable charge, and electrons come and go at that level. A neutral defect is the lowest of its neutral state and its charged ones with their carriers given to the crystal, at the band's edge or self-trapped. Each charge has the lowest sites, shape and spin that were found for it, so a level may join states on unlike sites. Levels are thermodynamic. Stable charges, structures and unlabelled values are HSE06's. A level at or just beyond an edge is of a localised state, and may lie inside the real gap, above all where HSE06's is too narrow. Another functional's values are for the same charges, from its own valence band, and may lie outside its own gap. They're left out where no such state was obtained in it, or its lowest isn't counted. A state isn't counted if a carrier has over 30% of its weight spread on the far half of the atoms, so shallow, hydrogen-like levels are missing, and such a donor or acceptor shows as charged across the gap. Nor is one in which the host breaks down at an extreme charge, by joining its anions with more holes than the parts bring or by further atoms leaving their sites, though most that have a milder charge's shape do count, as do most pairs with v_O at +2. Such states weren't searched in full. A state's energy is its cell's less the perfect cell's, with its electrons exchanged at the valence band's top and no reservoir for its atoms. Its nearest atoms are in Å from its middle. An atom's moment is the spin in its share of the cell, which can be a neighbour's dangling bond's. A small v is a vacancy.", "notes_with_values_in_HSE06_unless_they_name_another_method": ["Some of these results are doubtful; see the notes after them."], "band_gap_eV": {"HSE06": 6.54, "PBE0": 7.28, "r2SCAN": 5.68}, "binding_energies": {"at_fixed_charge": [{"reaction": "N_O(+4) + Na_Mg(0) → N_O–Na_Mg(+4)", "binding_eV": {"HSE06": 2.25, "PBE0": 2.27}}, {"reaction": "N_O(+3) + Na_Mg(0) → N_O–Na_Mg(+3)", "binding_eV": {"HSE06": 2.26, "PBE0": 2.27}}, {"reaction": "N_O(+1) + Na_Mg(-1) → N_O–Na_Mg(0)", "binding_eV": {"HSE06": 0.7, "PBE0": 0.7, "r2SCAN": 0.66, "r2SCAN_in_the_large_cell": 0.63}}, {"reaction": "N_O(0) + Na_Mg(-1) → N_O–Na_Mg(-1)", "binding_eV": {"HSE06": 0.14, "PBE0": 0.15, "r2SCAN": 0.13, "r2SCAN_in_the_large_cell": 0.13}}, {"reaction": "N_O(-1) + Na_Mg(-1) → N_O–Na_Mg(-2)", "binding_eV": {"HSE06": -0.92, "PBE0": -0.92, "r2SCAN": -0.92, "r2SCAN_in_the_large_cell": -0.91}}], "by_fermi_level_in_HSE06": [{"fermi_level": "the valence band's top", "reaction": "N_O(+4) + Na_Mg(0) → N_O–Na_Mg(+4)", "binding_eV": {"HSE06": 2.25}}, {"fermi_level": "mid-gap", "reaction": "N_O(-1) + Na_Mg(-1) → N_O–Na_Mg(-1) + e⁻", "binding_eV": {"HSE06": -0.68}}, {"fermi_level": "the conduction band's bottom", "reaction": "N_O(-1) + Na_Mg(-1) → N_O–Na_Mg(-2)", "binding_eV": {"HSE06": -0.92}}], "between_neutral_defects_in_HSE06": {"binding_eV": {"HSE06": 1.48}, "with_their_carriers_in_the_crystal": []}, "further_apart_in_r2SCAN": {"charge": -2, "about": "Some pairings beyond nearest neighbours, on the nearest pair's kinds of site, each relaxed once at its spin, with no search. A negative energy means that it's bound more strongly.", "pairings": [{"sites_apart_Å": 3.64, "energy_above_the_nearest_pair_eV": {"r2SCAN": -0.59}}, {"sites_apart_Å": 4.7, "energy_above_the_nearest_pair_eV": {"r2SCAN": -0.59}}]}}, "stable_charges_in_HSE06": [4, 3, 0, -1, -2], "charge_transition_levels": [{"transition": "(+4/+3)", "above_valence_band_eV": {"HSE06": 0.21, "PBE0": 0.58, "r2SCAN": -0.84, "r2SCAN_in_the_large_cell": -0.79}, "below_conduction_band_in_HSE06_eV": 6.34}, {"transition": "(+3/0)", "above_valence_band_eV": {"HSE06": 0.81, "PBE0": 1.18, "r2SCAN": -0.17, "r2SCAN_in_the_large_cell": -0.15}, "below_conduction_band_in_HSE06_eV": 5.73}, {"transition": "(0/-1)", "above_valence_band_eV": {"HSE06": 1.62, "PBE0": 2.0, "r2SCAN": 0.95, "r2SCAN_in_the_large_cell": 0.94}, "below_conduction_band_in_HSE06_eV": 4.92}, {"transition": "(-1/-2)", "above_valence_band_eV": {"HSE06": 3.51, "PBE0": 3.9, "r2SCAN": 2.82, "r2SCAN_in_the_large_cell": 2.8}, "below_conduction_band_in_HSE06_eV": 3.03}], "levels_of_metastable_charges_between": [{"transition": "(+3/+2)", "above_valence_band_eV": {"HSE06": 0.92, "r2SCAN": 0.04}, "below_conduction_band_in_HSE06_eV": 5.62}, {"transition": "(+2/+1)", "above_valence_band_eV": {"HSE06": 0.83, "r2SCAN": -0.12}, "below_conduction_band_in_HSE06_eV": 5.71}, {"transition": "(+1/0)", "above_valence_band_eV": {"HSE06": 0.68, "r2SCAN": -0.42}, "below_conduction_band_in_HSE06_eV": 5.86}], "parts_alone": {"N_O": {"stable_charges_in_HSE06": [4, 3, 1, 0, -1], "charge_transition_levels": [{"transition": "(+4/+3)", "above_valence_band_eV": {"HSE06": 0.21, "PBE0": 0.58, "r2SCAN": -0.62, "r2SCAN_in_the_large_cell": -0.57}, "below_conduction_band_in_HSE06_eV": 6.33}, {"transition": "(+3/+1)", "above_valence_band_eV": {"HSE06": 0.29, "PBE0": 0.66, "r2SCAN": -0.79, "r2SCAN_in_the_large_cell": -0.75}, "below_conduction_band_in_HSE06_eV": 6.25}, {"transition": "(+1/0)", "above_valence_band_eV": {"HSE06": 1.07, "PBE0": 1.45, "r2SCAN": 0.42, "r2SCAN_in_the_large_cell": 0.43}, "below_conduction_band_in_HSE06_eV": 5.47}, {"transition": "(0/-1)", "above_valence_band_eV": {"HSE06": 2.45, "PBE0": 2.84, "r2SCAN": 1.77, "r2SCAN_in_the_large_cell": 1.76}, "below_conduction_band_in_HSE06_eV": 4.1}], "levels_of_metastable_charges_between": [{"transition": "(+3/+2)", "above_valence_band_eV": {"HSE06": 0.45, "PBE0": 0.82, "r2SCAN": -0.57, "r2SCAN_in_the_large_cell": -0.53}, "below_conduction_band_in_HSE06_eV": 6.09}, {"transition": "(+2/+1)", "above_valence_band_eV": {"HSE06": 0.12, "PBE0": 0.5, "r2SCAN": -1.01, "r2SCAN_in_the_large_cell": -0.98}, "below_conduction_band_in_HSE06_eV": 6.42}]}, "Na_Mg": {"stable_charges_in_HSE06": [0, -1], "charge_transition_levels": [{"transition": "(0/-1)", "above_valence_band_eV": {"HSE06": 0.28, "PBE0": 0.64}, "below_conduction_band_in_HSE06_eV": 6.26}]}}, "states": [{"method": "HSE06", "charge": 5, "stable_for_fermi_levels_eV": null, "net_spin_μB": 1, "structure": "One N lies 0.95 Å from a 6-fold site of Mg, with 3 O at 1.30 to 1.32 Å, 1 Na at 2.08 Å and 2 Mg at 2.49 Å. One Na lies between the sites, with 1 N at 2.08 Å, 5 O at 2.18 to 2.56 Å and 3 Mg at 2.39 to 2.74 Å. A 6-fold site of O is empty, 2.83 Å from the N and 1.13 Å from the Na. Those two atoms are 2.08 Å apart. Its largest moments, in μB, are 0.47 on N, 0.16 on O, 0.15 on O and 0.15 on O.", "energy_eV": {"HSE06": 627.059}, "of_which_Kumagai_Oba_correction_eV": 4.307}, {"method": "HSE06", "charge": 4, "stable_for_fermi_levels_eV": [0.0, 0.21], "net_spin_μB": 0, "structure": "One N lies between the sites, with 3 O at 1.40 to 1.43 Å, 3 Mg at 2.16 to 2.24 Å and 1 Na at 2.20 Å. One Na lies on a 6-fold site of Mg, with 5 O at 2.09 to 2.23 Å and 1 N at 2.20 Å. A 6-fold site of O is empty, 1.82 Å from the N and 2.25 Å from the Na. Those two atoms are 2.20 Å apart.", "energy_eV": {"HSE06": 626.052}, "of_which_Kumagai_Oba_correction_eV": 2.765, "nearest_atoms": ["N 0.12 0.79 -0.79", "Na -1.18 -0.48 0.47", "O -0.71 1.64 -0.04", "O -0.71 0.04 -1.64", "O 0.89 1.64 -1.63", "O -0.99 -0.30 2.55", "O -0.99 -2.56 0.29", "O -3.27 -0.29 0.28", "Mg 1.27 2.08 0.52", "Mg 1.26 -0.52 -2.07", "Mg -1.27 2.04 -2.03", "Mg 3.36 -0.33 0.33", "Mg 1.04 -0.33 2.64", "Mg 1.04 -2.65 0.33", "Mg -3.15 -0.31 2.42", "Mg -3.15 -2.42 0.31", "Mg -1.04 -2.44 2.44", "O 3.09 -0.30 2.36", "O 3.10 -2.36 0.31", "O 1.05 -2.37 2.37", "O 3.15 -0.31 -1.73", "O 3.15 1.74 0.31", "O 1.05 1.75 2.41", "O 1.05 -2.41 -1.75"], "next_state_found": {"method": "HSE06", "higher_by_eV": {"HSE06": 0.54}, "net_spin_μB": 0, "structure": "One N lies between the sites, with 3 O at 1.41 Å and 4 Mg at 2.20 to 2.30 Å. One Na lies on a 6-fold site of Mg, with 5 O at 2.18 to 2.22 Å. A 6-fold site of O is empty, 1.71 Å from the N and 2.13 Å from the Na. Those two atoms are 3.41 Å apart."}}, {"method": "HSE06", "charge": 3, "stable_for_fermi_levels_eV": [0.21, 0.81], "net_spin_μB": 1, "structure": "One N lies between the sites, with 2 O at 1.35 to 1.36 Å, 3 Mg at 1.96 to 2.35 Å and 1 Na at 2.31 Å. One Na lies on a 6-fold site of Mg, with 5 O at 2.13 to 2.27 Å and 1 N at 2.31 Å. A 6-fold site of O is empty, 1.73 Å from the N and 2.17 Å from the Na. Those two atoms are 2.31 Å apart. Of the host's other atoms, these have drawn apart: Mg–O from 2.10 to 2.75 Å. Its largest moments, in μB, are 0.55 on N, 0.17 on O and 0.15 on O.", "energy_eV": {"HSE06": 626.258}, "of_which_Kumagai_Oba_correction_eV": 1.539, "nearest_atoms": ["N 0.32 0.57 -0.95", "Na -1.25 -0.28 0.52", "O -0.72 0.02 -1.60", "O 0.79 1.67 -1.61", "Mg 1.28 -0.71 -2.08", "O -1.14 -0.28 2.65", "O -3.39 -0.28 0.39", "Mg 0.87 2.05 0.58", "O -1.12 -2.48 0.39", "O -1.18 1.98 0.42", "Mg 3.20 -0.29 0.42", "Mg 0.89 -0.29 2.75", "Mg 0.90 -2.63 0.43", "Mg -1.36 2.04 -1.69", "Mg -3.28 -0.29 2.52", "O 2.91 1.76 0.40", "O 2.94 -0.28 2.47", "O 2.96 -2.34 0.40", "Mg -1.18 -2.38 2.52", "O 0.91 -2.35 2.47", "Mg -3.27 -2.38 0.42", "Mg -1.21 1.81 2.55", "Mg -3.30 1.81 0.44"], "next_state_found": {"method": "HSE06", "higher_by_eV": {"HSE06": 0.13}, "net_spin_μB": 1, "structure": "One N lies between the sites, with 2 O at 1.36 Å, 1 Na at 2.00 Å and 3 Mg at 2.21 to 2.37 Å. One Na lies 0.63 Å from a 6-fold site of Mg, with 1 N at 2.00 Å, 5 O at 2.01 to 2.32 Å and 3 Mg at 2.57 to 2.58 Å. A 6-fold site of O is empty, 1.60 Å from the N and 2.53 Å from the Na. Those two atoms are 2.00 Å apart. Its largest moments, in μB, are 0.61 on N, 0.14 on O and 0.14 on O."}}, {"method": "HSE06", "charge": 2, "stable_for_fermi_levels_eV": null, "net_spin_μB": 0, "structure": "One N lies between the sites, with 2 O at 1.49 Å, 3 Mg at 1.88 to 2.36 Å and 1 Na at 2.26 Å. One Na lies on a 6-fold site of Mg, with 5 O at 2.15 to 2.27 Å and 1 N at 2.26 Å. A 6-fold site of O is empty, 1.60 Å from the N and 2.16 Å from the Na. Those two atoms are 2.26 Å apart.", "energy_eV": {"HSE06": 627.175}, "of_which_Kumagai_Oba_correction_eV": 0.649}, {"method": "HSE06", "charge": 1, "stable_for_fermi_levels_eV": null, "net_spin_μB": 1, "structure": "One Na lies on a 6-fold site of Mg, with 5 O at 2.20 to 2.23 Å and 1 N at 2.71 Å. One N lies 0.84 Å from a 6-fold site of O, with 1 O at 1.45 Å, 4 Mg at 1.96 to 2.38 Å and 1 Na at 2.71 Å. Those two atoms are 2.71 Å apart. Of the host's other atoms, these have drawn apart: Mg–O from 2.10 to 2.78 Å and O–Mg from 2.10 to 2.78 Å. Its largest moments, in μB, are 0.73 on N and 0.12 on O.", "energy_eV": {"HSE06": 628.004}, "of_which_Kumagai_Oba_correction_eV": 0.148}, {"method": "HSE06", "charge": 0, "stable_for_fermi_levels_eV": [0.81, 1.62], "net_spin_μB": 2, "structure": "One Na lies on a 6-fold site of Mg, with 5 O at 2.15 to 2.22 Å and 1 N at 2.24 Å. One N lies on a 6-fold site of O, with 5 Mg at 2.19 to 2.22 Å and 1 Na at 2.24 Å. Those two atoms are 2.24 Å apart. Its largest moments, in μB, are 1.57 on N.", "energy_eV": {"HSE06": 628.683}, "of_which_Kumagai_Oba_correction_eV": 0, "nearest_atoms": ["Na 0.00 1.12 0.00", "N 0.00 -1.12 0.00", "O 0.00 3.27 0.00", "Mg 0.00 -3.31 0.00", "Mg -0.04 -1.04 -2.21", "O -2.21 1.02 -0.01", "O 2.21 1.02 0.01", "O -0.01 1.03 -2.21", "Mg 0.04 -1.04 2.21", "O 0.01 1.03 2.21", "Mg -2.22 -1.04 -0.04", "Mg 2.22 -1.04 0.04", "Mg -2.09 3.14 0.00", "Mg 2.09 3.14 0.00", "Mg 0.00 3.14 -2.09", "Mg 0.00 3.14 2.09", "O -2.08 -3.15 -0.01", "O 2.09 -3.15 0.01", "O -0.01 -3.16 -2.09", "O 0.01 -3.16 2.09", "O -2.06 -1.06 2.06", "O 2.07 -1.06 -2.06", "Mg 2.08 1.04 -2.08", "Mg -2.08 1.04 2.08"], "next_state_found": {"method": "HSE06", "higher_by_eV": {"HSE06": 1.02}, "net_spin_μB": 0, "structure": "One Na lies on a 6-fold site of Mg, with 5 O at 2.21 to 2.24 Å and 1 N at 2.46 Å. One N lies 0.53 Å from a 6-fold site of O, with 1 O at 1.77 Å, 4 Mg at 1.99 to 2.18 Å and 1 Na at 2.46 Å. Those two atoms are 2.46 Å apart. Of the host's other atoms, these have drawn apart: Mg–O from 2.10 to 2.75 Å and O–Mg from 2.10 to 2.74 Å."}}, {"method": "HSE06", "charge": -1, "stable_for_fermi_levels_eV": [1.62, 3.51], "net_spin_μB": 1, "structure": "One Na lies on a 6-fold site of Mg, with 5 O at 2.19 to 2.22 Å and 1 N at 2.21 Å. One N lies on a 6-fold site of O, with 5 Mg at 2.10 to 2.12 Å and 1 Na at 2.21 Å. Those two atoms are 2.21 Å apart. Its largest moments, in μB, are 0.81 on N.", "energy_eV": {"HSE06": 630.304}, "of_which_Kumagai_Oba_correction_eV": 0.201, "nearest_atoms": ["Na 0.00 1.10 0.00", "N 0.00 -1.10 0.00", "Mg 0.00 -3.21 0.00", "Mg -2.11 -1.02 0.00", "Mg 0.00 -1.02 2.11", "Mg 0.00 -1.02 -2.12", "Mg 2.12 -1.02 0.00", "O 0.00 3.29 0.00", "O -2.22 1.07 0.00", "O 0.00 1.07 -2.22", "O 0.00 1.07 2.22", "O 2.22 1.07 0.00", "Mg -2.08 3.15 0.00", "Mg 0.00 3.15 -2.09", "Mg 0.00 3.15 2.09", "Mg 2.09 3.15 0.00", "O -2.11 -3.16 0.00", "O 0.00 -3.16 2.11"]}, {"method": "HSE06", "charge": -2, "stable_for_fermi_levels_eV": [3.51, 6.54], "net_spin_μB": 0, "structure": "One N lies on a 6-fold site of O, with 5 Mg at 1.99 to 2.03 Å and 1 Na at 2.21 Å. One Na lies on a 6-fold site of Mg, with 1 N at 2.21 Å and 5 O at 2.22 to 2.24 Å. Those two atoms are 2.21 Å apart.", "energy_eV": {"HSE06": 633.811}, "of_which_Kumagai_Oba_correction_eV": 0.787, "nearest_atoms": ["N 0.00 0.00 -1.11", "Na 0.00 0.00 1.11", "Mg 0.00 0.00 -3.09", "Mg -2.03 0.00 -0.99", "Mg 0.00 -2.03 -0.98", "Mg 0.00 2.03 -0.98", "Mg 2.03 0.00 -0.98", "O 0.00 0.00 3.32", "O 0.00 -2.24 1.13", "O 2.24 0.00 1.13", "O 0.00 2.24 1.13", "O -2.24 0.00 1.13", "Mg -2.08 -2.07 1.09", "Mg 2.08 -2.08 1.09", "Mg 2.08 2.08 1.09", "Mg -2.08 2.08 1.09", "Mg 0.00 2.09 3.18"]}], "search": {"charges_tried": [-4, -3, -2, -1, 0, 1, 2, 3, 4, 5, 6], "r2SCAN_relaxations_in_the_small_cell": 536, "r2SCAN_relaxations_in_the_main_cell": 58, "HSE06_relaxations": 33}, "host_crystal": {"lattice": "relaxed in r²SCAN", "primitive_cell_Å": ["2.1022 -2.1022 0.0000", "-2.1022 0.0000 -2.1022", "2.1022 2.1022 0.0000"], "atoms_Å": ["Mg 0.0000 0.0000 0.0000", "O 2.1022 0.0000 0.0000"], "static_permittivity_in_r2SCAN_xx_yy_zz": [9.8, 9.8, 9.8], "supercells": {"small": {"atoms": 78, "nearest_image_Å": 9.9}, "main": {"atoms": 160, "nearest_image_Å": 12.6, "matrix": [[1, 4, 5], [-1, -2, 3], [3, -2, -1]], "k_point": [0.23, -0.23, -0.25]}, "large": {"atoms": 350, "nearest_image_Å": 16}}}, "notes_on_the_results": {"notes_with_values_in_HSE06_unless_they_name_another_method": ["N_O–Na_Mg(+4) has a charge correction of 2.8 eV, so its energy is less sure.", "N_O–Na_Mg(+4) fits a point charge poorly, so its correction may be off by 0.2 eV, by a rough estimate.", "N_O(+4) has a charge correction of 2.9 eV, so its energy is less sure."]}, "run_times": ["search of many r²SCAN relaxations, four at a time, in the small cell, 13 runs (78 atoms): 156 to 1,302 s each on 16 vCPUs (AMD EPYC).", "r²SCAN relaxation, in the main cell, 62 runs: 43 to 399 s each on 8 vCPUs (AMD EPYC, Intel Xeon).", "HSE06 band edges, in the primitive cell (2 atoms): 10 s on 32 vCPUs (AMD EPYC).", "r²SCAN band edges, in the primitive cell, 2 runs (2 atoms): 6 to 21 s each on 32 vCPUs (AMD EPYC).", "HSE06 relaxation, in the main cell, 34 runs: 5 to 22 s each on one H100.", "r²SCAN relaxation, in the large cell, 6 runs: 5 to 10 s each on one H100.", "PBE0 relaxation, in the main cell, 6 runs: 5 to 10 s each on one H100.", "PBE0 band edges, in the primitive cell (2 atoms): 7 s on 32 vCPUs (AMD EPYC)."]}